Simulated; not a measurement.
{"formula": "Ti4GaAl", "space_group": "P4/mmm", "property": "optical response and colour of a metal", "method": {"name": "r²SCAN", "program": "dft", "known_error": "In our tests on 21 metals, its reflectance near 633 nm missed the measured one by 4 percentage points in the median, but by 19 to 28 in copper, TiN and AuAl₂, and in an earlier test by 38 in VN."}, "notes": ["The spectrum is that of independent particles, without local fields or spin–orbit coupling. The free electrons' damping isn't calculated, but taken as 0.1 eV. The transitions between bands are smeared by 0.1 eV, and their lifetimes, which would smooth peaks and dips, are left out.", "A reflectance is a flat surface's at normal incidence, and the colour is that of its mirror reflection in daylight. They and ε are means over polarisations. The film is free-standing and has that mean ε, and the sunlight is AM1.5G. The sphere is far smaller than the wavelength, and a value for a range is a mean over photon energy. The dip is the lowest clear local minimum from 390 to 750 nm, and its place is only rough.", "The lowest plasmon is taken as the first energy at which ε₁ rises through zero with an ε₂ under 2, or under 5 if that zero is sharp. The strongest peak of energy loss can lie far higher. Over 8 eV ε₁ often grazes zero, so the plasmon can be many eV wide, and another zero could have counted. Its energy hasn't been tested against measurement."], "values": {"unscreened_plasma_energy_of_free_electrons_eV": 3.61, "least_unscreened_plasma_energy_over_polarisations_eV": 1.59, "polarisation_of_plasmon_and_onset": "across c", "lowest_plasmon_eV": 16.83, "interband_onset_eV": null, "reflectance_percent": {"450 nm": 54, "550 nm": 54, "633 nm": 58, "650 nm": 59}, "permittivity_at_633_nm": {"ε1": -2.0, "ε2": 25}, "dip_in_reflectance": {"wavelength_nm": 390, "reflectance_percent": 45}, "interband_ε2": {"0.5 eV": 21, "0.75 eV": 35, "1 eV": 29, "1.25 eV": 35, "1.5 eV": 30, "2 eV": 23, "3 eV": 14, "5 eV": 7.0}, "plasmonic_quality_−ε1/ε2_at_633_nm": 0.08, "colour_CIELAB": {"L*": 79, "a*": 1, "b*": 1, "C*": 1}, "sunlight_absorbed_by_an_opaque_piece_percent": 43, "daylight_through_a_10_nm_film_percent": 21, "width_of_hyperbolic_range_eV": 0.02, "absorption_of_a_small_sphere_in_water_um2_per_um3": {"400 to 700 nm": 14, "700 to 1350 nm": 3.9}, "mean_interband_ε2_from_800_to_2500_nm": 31}, "structure": {"cell": {"a": 3.181, "c": 9.709}, "sites": [["Ti", "2g", 0, 0, 0.3306], ["Ti", "2h", 0.5, 0.5, 0.1617], ["Ga", "1a", 0, 0, 0], ["Al", "1d", 0.5, 0.5, 0.5]], "relaxed_in": "r²SCAN", "starting_structure": "a calculated one from the Open Quantum Materials Database"}, "ground_state": {"method": "r²SCAN", "program": "dft", "energy_above_hull_meV_per_atom": 62, "magnetic_order": "none"}, "notes_on_the_results": {"notes": ["The free electrons' plasma energy is 3.61 eV (4.3 across c and 1.6 along c). The plasmon is given for light polarised across c, where the crystal conducts best. That polarisation's ε₁ first rises through zero at 0.61 eV, but with an ε₂ of 39 that is too damped to count as a plasmon. The lowest zero that is sharp, or has little loss, is the plasmon at 16.83 eV. By axis, the lowest plasmons are: none under 8 eV (a zero at 0.61 eV is too damped) across c and 6.18 eV (a zero at 0.24 eV is too damped) along c.", "Up to 8 eV, the mean ε₂ of the transitions between bands has local peaks of 35 at 0.8 eV, 36 at 1.3 eV and 9.7 at 6.4 eV. For light polarised across c, the ε₂ of the transitions between bands is already over 1 at 0.3 eV, the lowest energy that is looked at, so no onset is given. A clear window, in which it stays under 1 just above the plasmon, is looked for only where the plasmon lies under 5 eV.", "At 633 nm, by axis, ε is −4.0 + 27i across c and 2.0 + 20i along c. Depending on the polarisation, it reflects 61% across c and 52% along c, a contrast of 9 points.", "Between 0.5 and 5 eV, a small sphere of it in water absorbs with its most prominent peak at 3.00 eV, where its cross-section for each volume is 25 μm² per μm³ and ε is −1.2 + 10i for the polarisation that absorbs most. By 5 eV that cross-section has risen further, to 69. The sphere's plasmon needs ε₁ near −3.5 and a small ε₂.", "From 1.84 eV to 3.05 eV, ε₁ is negative for one polarisation and positive for another, and that is the widest of several such stretches. But to count as hyperbolic it has to be larger in size than ε₂ in both, and no such range is 0.05 eV wide. Within that stretch it comes nearest at 2.56 eV, where ε is −7.2 + 17i across c and 7.9 + 19i along c."]}, "run_times": {"this_property": ["r²SCAN single point with independent-particle optics (6 atoms, 588 k-points, 147-point k-mesh for the optics, 84 bands, k·p interpolation between the k-points): 51 s on 4 vCPUs (Intel Xeon)."]}}